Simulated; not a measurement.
{"material": "amorphous Si₃₅Sr₂₄Ti₂₂Al₁₉ oxide", "nominal_atomic_percent": {"Al": 7.13, "O": 62.48, "Si": 13.13, "Sr": 9.01, "Ti": 8.26}, "how_its_cells_were_made": "The learned potential PET-MAD-S 1.6 cooled 6 melts of about 99 atoms (starting temperature 3700 to 4400 K) at 80 to 97 K/ps, with its pressure corrected to DFT's, to 45% of their starting temperature, and then to 300 K in a few ps. VASP, in r²SCAN+rVV10 without spin, then relaxed each glass's atoms and volume at 0 K. Springs kept the hot anions from pairing. So fast a quench leaves more disorder than a real glass has, and the composition may really crystallise or unmix.", "cell": "Number 5 of 6. One cell's values scatter about the glass's.", "atoms_in_the_cell": {"Al": 8, "O": 63, "Si": 13, "Sr": 9, "Ti": 8}, "structure": {"method": "A learned potential's quench, last relaxed in r²SCAN+rVV10 by our DFT code.", "cubic_cell_side_angstrom": 11.217, "positions_angstrom": {"Al": [[3.71, 8.14, 3.3], [6.97, 8.92, 5.19], [5.4, 6.19, 4.96], [4.82, 10.94, 4.3], [6.65, 6.56, 7.73], [8.16, 10.76, 2.86], [5.1, 3.91, 0.3], [8.25, 2.39, 4.26]], "O": [[6.85, 5.36, 4.15], [7.76, 9.21, 3.63], [8.28, 3.11, 8.56], [9.28, 9.18, 11.2], [1.12, 4.51, 6.51], [5.51, 8.04, 7.94], [2.54, 7.46, 4.36], [4.4, 3.13, 9.82], [3.16, 8.44, 6.8], [7.81, 10.94, 9.4], [3.53, 6.73, 8.91], [11.04, 3.49, 1.33], [2.22, 0.69, 11.03], [0.79, 5.45, 11.1], [1.63, 9.81, 5.32], [5.38, 9.29, 1.43], [0.78, 7.5, 6.3], [8.08, 7.4, 8.38], [3.23, 2.93, 7.53], [9.47, 7.22, 6.21], [5.81, 0.17, 2.95], [4.5, 6.14, 6.5], [3.41, 0.69, 4.82], [8.95, 6.51, 3.71], [9.73, 4.78, 5.86], [8.12, 9.44, 6.5], [8.99, 1.64, 0.04], [4.35, 0.89, 8.93], [9.65, 3.27, 3.56], [1.09, 0.2, 3.39], [3.86, 2.77, 0.95], [8.57, 0.71, 4.05], [5.72, 4.76, 1.81], [5.97, 5.67, 9.14], [9.41, 4.59, 10.85], [3.5, 9.9, 3.48], [1.51, 10.02, 8.76], [5.68, 10.08, 5.5], [10.14, 8.91, 8.16], [7.49, 10.85, 1.19], [10.81, 0.41, 7.02], [6.69, 2.84, 3.54], [5.14, 0.4, 0.28], [0.22, 3.13, 9.89], [9.72, 7.15, 1.37], [10.64, 11.2, 10.04], [5.89, 2.63, 7.53], [0.8, 9.45, 0.56], [5.25, 7.55, 3.83], [4.04, 5.29, 11.01], [0.01, 5.52, 2.98], [6.7, 3.35, 11.05], [3.46, 9.32, 10.73], [10.97, 8.25, 3.18], [7.22, 4.97, 6.91], [8.09, 2.64, 6.02], [10.95, 5.72, 8.36], [3.42, 7.63, 1.63], [6.85, 7.19, 5.84], [4.56, 4.64, 4.16], [1.23, 3.33, 3.42], [5.31, 7.5, 10.91], [9.85, 10.56, 2.19]], "Si": [[4.13, 7.37, 7.49], [10.28, 6.82, 2.87], [8.91, 8.29, 7.32], [4.3, 8.44, 0.54], [4.75, 6.28, 9.96], [5.89, 10.86, 1.44], [11.02, 3.85, 2.97], [2.01, 8.24, 5.66], [7.33, 3.36, 7.25], [2.3, 10.85, 4.22], [4.47, 2.41, 8.34], [11.01, 4.18, 11.04], [5.94, 4.23, 3.33]], "Sr": [[2.81, 3.24, 5.22], [7.08, 7.17, 2.13], [0.24, 1.11, 1.3], [2.03, 4.63, 8.92], [9.89, 6.98, 10.08], [10.38, 10.31, 4.84], [5.95, 10.46, 7.97], [2.44, 5.17, 1.77], [10.52, 2.81, 7.47]], "Ti": [[11.0, 10.54, 8.39], [3.87, 1.51, 10.84], [1.87, 10.19, 10.5], [8.8, 11.0, 10.75], [10.44, 9.04, 1.41], [8.41, 5.86, 5.37], [8.31, 3.11, 10.46], [11.16, 5.86, 6.65]]}}, "density": {"method": "The volume that VASP's r²SCAN+rVV10 gave after the learned potential's quench.", "known_error": "It was 4% from the measured density (root mean square) in 45 oxide glasses and dense films.", "g_per_cm3": 3.25}, "thermal_conductivity": {"method": "Calculated by the harmonic theory of Allen and Feldman, in r²SCAN+rVV10 without spin, by our plane-wave PAW DFT code. That relaxed the cell's atoms again at its volume, to 0.003 eV/Å, and found its force constants by perturbation theory, at 500 eV and Γ. They were interpolated to 4×4×4 wavevectors, with the long-ranged forces of the Born charges. A mode's diffusivity sums its couplings to the others by the heat flux, and we gave that sum's delta function a Gaussian's standard deviation of 1.2 meV, which is four spacings of the lower half of the modes. The modes have Bose–Einstein statistics, and the structure is frozen at every temperature. Anharmonicity, the long free paths of sound waves, any electrons' heat and a film's interfaces are left out.", "known_error": "It usually reads low, and it failed its check on films. For about 55 bulk oxide glasses at room temperature, it gave a median 0.8 of the measured value, and 0.65 to 1.1 for eight in ten. About a quarter of those were measured as diffusivities, which we multiplied by our own heat capacities. For 19 oxide and nitride films the median was 0.8 too, but that range was 0.5 to 1.6, and it predicted the changes between one laboratory's films no better than assuming none. In–Zn and In–Ga–Zn oxides read 0.45 to 0.75, and no oxide of Hf or Zr could be checked. Other temperatures are nearly unchecked, and the cold values can be much lower still, as Si₃N₄'s was at 100 K.", "cautions": ["Some of these results are doubtful; see the notes after them."], "at_300_k_w_per_m_k": 0.799, "along_x_y_and_z_at_300_k_w_per_m_k": [0.773, 0.724, 0.899], "by_temperature_w_per_m_k": {"100 K": 0.453, "150 K": 0.59, "200 K": 0.683, "250 K": 0.749, "300 K": 0.799, "400 K": 0.865, "500 K": 0.905, "600 K": 0.93}, "notes_on_the_results": {"cautions": ["In this cell, some interpolated modes away from Γ are imaginary, and are left out."]}}, "dielectric_response": {"method": "Perturbation theory in r²SCAN+rVV10 by our DFT code, on a shifted 2×2×2 mesh, with the ions' part from the harmonic modes at Γ. One soft mode can dominate that part in a cell.", "known_error": "These weren't themselves checked against measurements. In 356 oxide cells both constants were a median 2% above those of a method in VASP, whose static constant erred by about 25% against measured oxides. That one was 1.6 to 1.8 times too high for five of nine films with much La or Zr, and only 0.4 to 0.6 of the four highest measured constants, those of Nb₂O₅, SrTa₂O₆, LaLuO₃ and a bismuth borate.", "electronic_dielectric_constant": 2.9, "static_dielectric_constant": 8.91, "mean_born_charges_e": {"Al": 2.78, "O": -1.86, "Si": 3.17, "Sr": 2.52, "Ti": 3.87}}, "run_times": ["r²SCAN+rVV10 relaxation, perturbation theory with a field and Allen–Feldman sums in our DFT code (101 atoms): 566 s on 16 vCPUs (AMD EPYC)."]}